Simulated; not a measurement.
{"formula": "BaSi7P10", "space_group": "P1", "property": "point defect", "of": {"defect": "interstitial H"}, "method": {"name": "HSE06 supercell at one k-point, with the atoms held where r²SCAN left them after a search in PBEsol, and corrected for its size", "program": "VASP 6.6.1, with our DFT code for the band gap and the permittivities, and pydefect 0.10.1 for the correction", "known_error": "Hydrogen's levels were 0.09 eV from measured ones on average in eight semiconductors."}, "notes": ["Charges from +1 to −1 were calculated, in a supercell of 54 atoms whose images lie 9.6 Å apart. There, at one mean-value k-point, away from Γ, VASP relaxed eleven defect structures with PBEsol, and then, with r²SCAN, the best at each charge that the defect held. A relaxation stops, often at its first step in the second functional, once it is predicted to gain under 4 meV more in the first or 8 meV in the second, and that gain is counted. One that runs out of steps may have up to 50 meV left. The size correction (after Kumagai and Oba) uses a static permittivity of 13.2 to 14.4 by axis.", "Only its likeliest places were calculated, so a lower one may have been missed. Only the nearest neighbours are listed, so longer bonds may be left out."], "caution": "Some of these results are doubtful; see the notes after them.", "structure": {"cell": {"a": 6.218, "b": 8.157, "c": 8.203, "alpha": 106.8, "beta": 98.75, "gamma": 105.32}, "sites": [["Ba", "1a", -0.002, 0.0011, 0.0004], ["Si", "1a", 0.0407, 0.825, 0.4482], ["Si", "1a", 0.2354, 0.586, 0.0878], ["Si", "1a", 0.4145, 0.2986, 0.7394], ["Si", "1a", 0.4861, 0.6427, 0.5236], ["Si", "1a", 0.5692, 0.0114, 0.3634], ["Si", "1a", 0.6651, 0.3833, 0.1722], ["Si", "1a", 0.9463, 0.4645, 0.6196], ["P", "1a", 0.1008, 0.3566, 0.8182], ["P", "1a", 0.2087, 0.7265, 0.6459], ["P", "1a", 0.2784, 0.092, 0.4575], ["P", "1a", 0.3527, 0.4327, 0.2535], ["P", "1a", 0.4493, 0.8453, 0.0837], ["P", "1a", 0.5436, 0.1678, 0.9136], ["P", "1a", 0.6659, 0.554, 0.7262], ["P", "1a", 0.7554, 0.9069, 0.5576], ["P", "1a", 0.8352, 0.255, 0.3486], ["P", "1a", 0.9178, 0.6393, 0.1659]], "relaxed_in": "r²SCAN", "starting_structure": "a calculated one from the Open Quantum Materials Database"}, "values": {"host_band_gap_eV": 1.38, "stable_charges": [1, 0, -1], "transition_levels": [{"charges": "+1/0", "above_valence_band_eV": 1.35, "below_conduction_band_eV": 0.03, "kind": "shallow donor"}, {"charges": "0/-1", "above_valence_band_eV": 1.38, "below_conduction_band_eV": 0.0}]}, "ground_state": {"method": "r²SCAN", "program": "our DFT code", "energy_above_hull_meV_per_atom": 0, "magnetic_order": "none"}, "notes_on_the_results": {"notes": ["VASP then ran HSE06 on two of the defect's structures and on the perfect cell, with the atoms held. Those are the states that were stable in r²SCAN or might become so, and the hybrid hasn't tested any other charge. The valence-band top is the perfect cell's highest level, moved by r²SCAN's step from its k-point to the true top, and the gap of 1.4 eV is HSE06's by our DFT code.", "As the Fermi level rises through the gap, the defect's charge goes from +1 to 0, then −1. (+1/0) is shallow: no deeper state of its electron was found, and a hydrogen-like model with a calculated band mass of 0.38 free-electron masses binds it by roughly 0.027 eV. (0/−1) lies 1.38 eV above the valence-band top and 0.00 eV below the conduction-band bottom.", "Counting from the valence-band top, the study from r²SCAN's energies, in the same gap, has (+1/−1) at 1.35 eV.", "At a charge of +1, it has 1 P at 1.42 Å. At a charge of −1, it has 3 Si at 1.79 to 2.05 Å.", "A shallow level's depth isn't the hybrid's own, since the model takes its mass and permittivity from the study in r²SCAN. The level (0/−1) lies so near the conduction-band bottom that the charge −1 may not be stable.", "The remaining notes are on the crystal's structure and ground state.", "At its size, the gap in r²SCAN is typically 20 to 40% too narrow, by our tests, and can be under half the real one."]}, "run_times": {"this_property": ["Our DFT code, r²SCAN single point (18 atoms, 36 k-points): 16 s on 4 vCPUs (AMD EPYC).", "Our DFT code, HSE06 single point with band energies (18 atoms, 45 k-points, bands at 5 k-points): 11 min on 32 vCPUs (AMD EPYC).", "Our DFT code, r²SCAN single point with band energies (18 atoms, 60 k-points, bands at 4 k-points): 9 s on 16 vCPUs (AMD EPYC).", "Our DFT code, r²SCAN DFPT Γ-point phonons, permittivity and Born charges with their ground state (18 atoms, 80 k-points, further k-points of its own for the field's response): 3.5 min on 16 vCPUs (AMD EPYC).", "pydefect, finite-size charge corrections, 13 runs: 2 to 3 s each on 4 vCPUs, summing to 27 s.", "Its runs, timed or not, include those on the perfect crystal, and the semilocal search for the defect's structures."]}}